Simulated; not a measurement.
{"formula": "Cs2KSmCl6", "space_group": "Fm-3m", "property": "Seebeck coefficient against doping and temperature", "of": {"carriers": "holes"}, "method": {"name": "Boltzmann equation at a constant relaxation time, on r²SCAN's bands with spin–orbit coupling and without rVV10", "program": "VASP 6.6.1 and BoltzTraP2 26.3.1", "known_error": "In our only tests with gaps over 1 eV in r²SCAN, on three oxides and TiCoSb, whose gaps reach 2.2 eV, it fell short of all 14 measured coefficients, typically by a third."}, "notes": ["The bands are VASP's, with its own PAW files, since our DFT code can't give spin–orbit coupling with the PAW files that we made to hold 4f in the core. So their gap without the coupling can differ from the ground state's.", "BoltzTraP2 interpolated the bands from 24 k-points that symmetry leaves distinct, and misses further points near the edges by about 1 meV.", "Each mass is that of one parabolic band with as many holes and the same conductivity or Seebeck coefficient.", "While one sign of carrier conducts, the coefficient depends on how the relaxation time changes with energy, and not on its length. The second set of values has scattering in proportion to the density of states, which in doped crystals missed measurements by more, nearly always falling short, and sometimes had the wrong sign.", "Doping only moves the Fermi level in the static crystal's bands, which is crude at 10²¹ per cm³. Phonon drag and polarons are left out, and whether the crystal can be so doped or so heated isn't calculated.", "The remaining notes are on the crystal's structure and ground state.", "A real form can lie above another if it is made at high pressure or temperature. DFT can also misrank two forms, as r²SCAN puts rutile above anatase, and hcp Co above bcc.", "Sm is calculated as trivalent, with its 4f electrons held in the core, so their moment and levels are left out. Its PAW file is pslibrary's, regenerated with an added f projector that was set by agreement with VASP.", "Sm's empty 4f level may really lie below the conduction band, and narrow the gap.", "The gap in r²SCAN+rVV10 is usually too narrow, unless a real 4f level lies inside it."], "caution": "Some of these results are doubtful; see the notes after them.", "structure": {"cell": {"a": 11.189}, "sites": [["Cs", "8c", 0.25, 0.25, 0.25], ["K", "4a", 0, 0, 0], ["Sm", "4b", 0.5, 0.5, 0.5], ["Cl", "24e", 0.2613, 0, 0]], "relaxed_in": "r²SCAN+rVV10", "starting_structure": "a calculated one from the Materials Project"}, "values": {"net_doping_per_cm3": [1e+18, 1e+19, 1e+20, 1e+21], "seebeck_coefficient_microvolt_per_K": {"300 K": [748, 550, 351, 154], "600 K": [799, 600, 402, 202], "900 K": [831, 633, 434, 236]}, "seebeck_coefficient_with_scattering_by_density_of_states_microvolt_per_K": {"300 K": [704, 506, 311, 130], "600 K": [769, 571, 373, 175], "900 K": [804, 606, 408, 209]}, "conductivity_over_relaxation_time_1e18_per_ohm_m_s": {"300 K": [0.0085, 0.085, 0.85, 8.1], "600 K": [0.0063, 0.063, 0.63, 5.8], "900 K": [0.0046, 0.046, 0.46, 4.3]}, "fermi_level_below_the_valence_band_top_eV": {"300 K": [-0.16, -0.1, -0.04, 0.03], "600 K": [-0.38, -0.26, -0.14, -0.01], "900 K": [-0.62, -0.44, -0.26, -0.07]}, "conductivity_mass_in_electron_masses": {"300 K": [3.3, 3.3, 3.3, 3.5], "600 K": [4.5, 4.5, 4.5, 4.8], "900 K": [6.1, 6.1, 6.2, 6.6]}, "seebeck_mass_in_electron_masses": {"300 K": [7.2, 7.2, 7.1, 6.3], "600 K": [5.3, 5.3, 5.3, 4.9], "900 K": [4.6, 4.6, 4.5, 4.3]}, "highest_power_factor_over_relaxation_time_1e10_W_per_m_K2_s": {"300 K": 20, "600 K": 24, "900 K": 24}, "doping_at_that_power_factor_per_cm3": {"300 K": 7e+20, "600 K": 1e+21, "900 K": 1e+21}, "seebeck_coefficient_at_that_power_factor_microvolt_per_K": {"300 K": 180, "600 K": 202, "900 K": 236}, "gap_of_these_bands_eV": 5.64}, "ground_state": {"method": "r²SCAN+rVV10", "program": "our DFT code", "energy_above_hull_meV_per_atom": 24, "magnetic_order_without_4f_moments": "none"}, "notes_on_the_results": {"notes": ["The bands have a gap of 5.64 eV, against a gap of 5.71 eV without spin–orbit coupling. The 4f electrons of Sm are held in the core. That leaves out their moments, which would scatter the carriers, and their levels, which may lie in the gap and trap them.", "Within 0.3 eV of their top, the valence bands have maxima at Γ (one valley, shared by 2 bands), at Γ (one valley, 0.06 eV lower) and at Γ (one valley, shared by 2 bands, 0.13 eV lower).", "The highest power factor is sought among the dopings of 10¹⁷ to 10²¹ per cm³ that give the coefficient the carriers' own sign, and leave the Fermi level within 0.5 eV of the gap. At 600 and 900 K it is still rising at one of those limits.", "The remaining notes are on the crystal's structure and ground state.", "Another structure of this formula, one from Alexandria in space group P2_1/c, lies 15 meV per atom below the crystal."]}, "run_times": {"this_property": ["VASP, r²SCAN single point, 2 runs (10 atoms): 65 s (16 k-points, light settings) and 80 s (4×4×4 k-mesh) on 4 vCPUs (AMD EPYC).", "VASP, r²SCAN single point with band energies (10 atoms, 3×3×3 k-mesh, bands at 22 k-points): 5.2 min on 4 vCPUs (AMD EPYC).", "VASP, r²SCAN+SOC single point with band energies, 2 runs (10 atoms, 3×3×3 k-mesh): 4.0 min (bands at 10 k-points) and 25 min (bands at 34 k-points) on 16 vCPUs.", "BoltzTraP2, band interpolation and Boltzmann transport (10 atoms, 18 bands, 24 irreducible k-points): 17 s on 4 vCPUs (Intel Xeon).", "BoltzTraP2, band interpolation and search for valleys (10 atoms, 18 bands, 24 irreducible k-points): 5 s on 4 vCPUs (Intel Xeon).", "Together these used 8.3 vCPU-hours."]}}